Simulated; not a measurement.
{"formula": "LiInPaBr6", "space_group": "P-31c", "property": "magnetic ground state among collinear orders", "method": {"name": "r²SCAN+rVV10", "program": "dft", "known_error": "On compounds of Ce, Yb and the actinides in our tests, it told rightly whether a magnet has a net moment or is an antiferromagnet in 29 of 41, and gave moments to 30 of 43 that have no magnetic order. Its competing phases and elements may have used any of our builds. Put on one zero, their energies agreed within 0.13 meV per atom in nine of ten, but about one magnetic run in fifty ended in another state."}, "notes": ["The moments are spins alone, and a site's is that within a sphere whose radius is about 0.4 of its atom's shortest bond.", "The values with spin–orbit coupling rest on a further run, with no atom moved and the spins started along c. All the others leave it out.", "Few compounds of Pa have been made, so a missing competing phase is likelier than usual.", "A partly filled 5f shell has several states in r²SCAN, and a calculation can end in one that is up to 0.1 eV per atom above the lowest, with another gap and another ranking of the magnetic orders.", "The moments on protactinium are the spins alone, without the orbital moment, which opposes the spin and is usually as large or larger. The real moments on protactinium, and their order, may be quite different, or they may vanish.", "r²SCAN puts the filled 5f levels of protactinium too high and the empty ones too low, so the real gap may be much wider than r²SCAN's, as it was by 1.5 to 2 eV in our tests of three dioxides.", "With spin–orbit coupling a gap in r²SCAN+rVV10 is usually too narrow, so it needn't be nearer the real one than the gap without."], "caution": "Some of these results are doubtful; see the notes after them.", "structure": {"cell": {"a": 7.13, "c": 13.867}, "sites": [["Li", "2c", "1/3", "2/3", 0.25], ["In", "2b", 0, 0, 0], ["Pa", "2d", "2/3", "1/3", 0.25], ["Br", "12i", 0.0064, 0.3705, 0.134]], "relaxed_in": "r²SCAN+rVV10", "starting_structure": "a calculated one from the Alexandria database"}, "values": {"magnetic_order": "ferromagnetic", "kind_of_order_is_decided_in_this_method": false, "net_moment_μB_per_formula_unit": 1.0, "magnetisation_T": 0.038, "site_moments_μB": {"Pa": 0.97}, "with_spin_orbit": {"sizes_of_spin_moments_μB": {"Pa": 0.9}, "net_spin_moment_μB_per_formula_unit": 0.93}, "without_it_on_the_same_k_points": {"sizes_of_spin_moments_μB": {"Pa": 0.97}, "net_spin_moment_μB_per_formula_unit": 1.0}}, "ground_state": {"method": "r²SCAN+rVV10", "program": "dft", "energy_above_hull_meV_per_atom": 24}, "notes_on_the_results": {"notes": ["The magnetic order is undecided, since the lowest states are too close to rank with confidence. One of them has opposed spins and no net moment, and the values are for another. The spins lie 7.1 Å or more apart and hardly couple, so they would be paramagnetic at all but the lowest temperatures.", "This is the lowest state found from seven collinear starts. With the full k-points, and relaxed only where that promised a gain, the best other state, in which the share of Pa–Pa pairs that are opposed is none at 7.13 Å and all at 8.06 Å, lies within 0.1 meV per Pa of it."]}}